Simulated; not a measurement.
{"formula": "Ca6In5Bi", "space_group": "Cmmm", "property": "optical response and colour of a metal", "method": {"name": "r²SCAN", "program": "dft", "known_error": "In our tests on 21 metals, its reflectance near 633 nm missed the measured one by 4 percentage points in the median, but by 19 to 28 in copper, TiN and AuAl₂, and in an earlier test by 38 in VN."}, "notes": ["The spectrum is that of independent particles, without local fields or spin–orbit coupling. The free electrons' damping isn't calculated, but taken as 0.1 eV. The transitions between bands are smeared by 0.1 eV, and their lifetimes, which would smooth peaks and dips, are left out.", "A reflectance is a flat surface's at normal incidence, and the colour is that of its mirror reflection in daylight. They and ε are means over polarisations. The film is free-standing and has that mean ε, and the sunlight is AM1.5G. The sphere is far smaller than the wavelength, and a value for a range is a mean over photon energy.", "The lowest plasmon is taken as the first energy at which ε₁ rises through zero with an ε₂ under 2, or under 5 if that zero is sharp. The strongest peak of energy loss can lie far higher. Over 8 eV ε₁ often grazes zero, so the plasmon can be many eV wide, and another zero could have counted. Its energy hasn't been tested against measurement."], "structure": {"cell": {"a": 5.481, "b": 16.708, "c": 7.548}, "sites": [["Ca", "4k", 0, 0, 0.254], ["Ca", "8n", 0, 0.3361, 0.2469], ["In", "2b", 0.5, 0, 0], ["In", "4i", 0, 0.1686, 0], ["In", "4j", 0, 0.1805, 0.5], ["Bi", "2c", 0.5, 0, 0.5]], "relaxed_in": "r²SCAN", "starting_structure": "a calculated one from the Alexandria database"}, "values": {"unscreened_plasma_energy_of_free_electrons_eV": 4.0, "least_unscreened_plasma_energy_over_polarisations_eV": 3.52, "polarisation_of_plasmon_and_onset": "along c", "lowest_plasmon_eV": 11.25, "interband_onset_eV": null, "reflectance_percent": {"450 nm": 55, "550 nm": 57, "633 nm": 65, "650 nm": 65}, "permittivity_at_633_nm": {"ε1": -9.0, "ε2": 12}, "interband_ε2": {"0.5 eV": 68, "0.75 eV": 67, "1 eV": 40, "1.25 eV": 26, "1.5 eV": 18, "2 eV": 11, "3 eV": 8.2, "5 eV": 5.3}, "plasmonic_quality_−ε1/ε2_at_633_nm": 0.75, "colour_CIELAB": {"L*": 81, "a*": 5, "b*": 4, "C*": 6}, "sunlight_absorbed_by_an_opaque_piece_percent": 33, "daylight_through_a_10_nm_film_percent": 36, "width_of_hyperbolic_range_eV": 0.0, "absorption_of_a_small_sphere_in_water_um2_per_um3": {"400 to 700 nm": 25, "700 to 1350 nm": 4.8}, "mean_interband_ε2_from_800_to_2500_nm": 43}, "ground_state": {"method": "r²SCAN", "program": "dft", "energy_above_hull_meV_per_atom": 61, "magnetic_order": "none"}, "notes_on_the_results": {"notes": ["The free electrons' plasma energy is 4.00 eV (3.7 along a, 3.5 along b and 4.7 along c). The plasmon is given for light polarised along c, where the crystal conducts best. With the transitions between bands, the lowest plasmon lies at 11.25 eV, where that polarisation's ε₁ rises through zero and ε₂, with the free electrons' part, is 0.36.", "For light polarised along c, the ε₂ of the transitions between bands is already over 1 at 0.3 eV, the lowest energy that is looked at, so no onset is given. A clear window, in which it stays under 1 just above the plasmon, is looked for only where the plasmon lies under 5 eV.", "At 633 nm, depending on the polarisation, it reflects 62% along a, 63% along b and 68% along c, a contrast of 6 points.", "The absorption of a small sphere of it in water has no strong, clear peak between 0.5 and 5 eV, but rises to 92 μm² per μm³ by 5 eV. The sphere's plasmon needs ε₁ near −3.5 and a small ε₂.", "From 0.46 eV to 0.67 eV, ε₁ is negative for one polarisation and positive for another. But to count as hyperbolic it has to be larger in size than ε₂ in both, and no such range is 0.05 eV wide. Within that stretch it comes nearest at 0.56 eV, where ε is 14 + 85i along a, 16 + 79i along b and −91 + 77i along c."]}, "run_times": {"this_property": ["r²SCAN single point with independent-particle optics (12 atoms, 200 k-points, 100-point k-mesh for the optics, 196 bands, k·p interpolation between the k-points): 3.2 min on 4 vCPUs (AMD EPYC)."]}}